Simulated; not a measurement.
{"formula": "TlSbO2", "space_group": "C2/c", "property": "effective masses", "method": {"name": "r²SCAN+rVV10 without spin–orbit coupling or phonons, as the bare bands' conductivity masses, averaged over each edge's carriers at 300 K", "program": "The DFT code and BoltzTraP2 26.3.1", "known_error": "In our tests against HSE06 with spin–orbit coupling, r²SCAN's mean masses were 8% off for the electrons of 12 semiconductors and 13% off for the holes of nine, which were mostly too light."}, "notes": ["A carrier's mass is the harmonic mean over directions.", "The distance to the next band is the least at one k-point, among the states within 0.1 eV of the edge.", "Spin–orbit coupling on its heavy atoms can change the masses markedly.", "Coordinates of k are in the reciprocal axes of the conventional cell.", "The remaining notes are on the crystal's structure and ground state.", "The gap in r²SCAN+rVV10 is typically 20 to 30% too narrow, by our tests."], "structure": {"cell": {"a": 7.326, "b": 10.269, "c": 5.414, "beta": 128.6}, "sites": [["Tl", "4e", 0, 0.1462, 0.25], ["Sb", "4e", 0, 0.5888, 0.25], ["O", "8f", 0.2154, 0.4796, 0.2247]], "relaxed_in": "r²SCAN+rVV10", "starting_structure": "a calculated one, made by putting other elements into a structure from the Materials Project or the Crystallography Open Database and relaxing it with the learned potential PET-OMat"}, "values": {"electron_mass_mₑ": 0.37, "electron_masses_by_direction_mₑ": {"at 9° from the normal to the bc plane": 0.26, "at 9° from c": 0.47, "along b": 0.5}, "electron_mass_within_layers_mₑ": 0.33, "electron_density_of_states_mass_mₑ": 0.38, "effective_density_of_conduction_states_at_300_K_per_cm3": 6e+18, "conduction_bottom_at": "zone-boundary point k = (0, 1, 0)", "distance_to_the_next_conduction_band_eV": 0.34, "hole_mass_mₑ": 1.1, "hole_masses_by_direction_mₑ": {"at 2° from the normal to the ab plane": 0.77, "along b": 0.81, "at 2° from a": 4.4}, "hole_mass_within_layers_mₑ": 1.3, "hole_density_of_states_mass_mₑ": 2.0, "effective_density_of_valence_states_at_300_K_per_cm3": 7e+19, "valence_top_at": "near k = (0.19, 0, −0.09)", "distance_to_the_next_valence_band_eV": 1.19}, "ground_state": {"method": "r²SCAN+rVV10", "program": "dft", "energy_above_hull_meV_per_atom": 10, "magnetic_order": "none"}, "notes_on_the_results": {"notes": ["The valence band comes within 0.02 eV of its top at Γ too.", "The remaining notes are on the crystal's structure and ground state.", "The crystal lies 10 meV per atom above another structure of this formula, one from our own calculations in space group Pbcm."]}, "run_times": {"this_property": ["r²SCAN+rVV10 single point with band energies, 2 runs (8 atoms, 60 k-points): 5 s (bands at 1 k-point) and 17 s (bands at 103 k-points) on 4 vCPUs (Intel Xeon).", "r²SCAN+rVV10 single point with band energies, 4 runs (8 atoms, 60 k-points): from 4 s (bands at 262 k-points) to 12 s (bands at 289 k-points) on 16 vCPUs, summing to 33 s.", "BoltzTraP2, band interpolation and Boltzmann transport (8 atoms, 3 bands, 614 irreducible k-points): 7 s on 4 vCPUs (AMD EPYC).", "Together these used 11 vCPU-minutes."]}}